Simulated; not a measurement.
{"formula": "Pa3Pu2O9", "space_group": "I-4m2", "property": "magnetic ground state among collinear orders", "method": {"name": "r²SCAN", "program": "dft", "known_error": "On compounds of Ce, Yb and the actinides in our tests, it told rightly whether a magnet has a net moment or is an antiferromagnet in 29 of 41, and gave moments to 30 of 43 that have no magnetic order."}, "notes": ["The moments are spins alone, and a site's is that within a sphere whose radius is about 0.4 of its atom's shortest bond.", "A label such as Pa1 counts that element's sites, in the structure's order.", "The values with spin–orbit coupling rest on a further run, with no atom moved and the spins started along c. All the others leave it out. A small change in an actinide's spin doesn't show that the coupling matters little.", "The polarisation is averaged over about 0.1 eV.", "Few compounds of Pa have been made, so a missing competing phase is likelier than usual.", "A partly filled 5f shell has several states in r²SCAN, and a calculation can end in one that is up to 0.1 eV per atom above the lowest, with another gap and another ranking of the magnetic orders.", "The moments on protactinium and plutonium are the spins alone, without the orbital moment, which opposes the spin and is usually as large or larger. The real moments on protactinium and plutonium, and their order, may be quite different, or they may vanish. With five 5f electrons plutonium's real moment is about 1 μB at most, and with six it is zero, so a larger spin here doesn't mean a larger real moment.", "r²SCAN can give a metal moments that are too large, or that the real one lacks, and can choose the wrong order."], "caution": "Some of these results are doubtful; see the notes after them.", "structure": {"cell": {"a": 3.845, "c": 27.449}, "sites": [["Pa", "2a", 0, 0, 0], ["Pa", "4e", 0, 0, 0.3985], ["Pu", "4e", 0, 0, 0.1992], ["O", "2c", 0, 0.5, 0.25], ["O", "4f", 0, 0.5, 0.0484], ["O", "4f", 0, 0.5, 0.1447], ["O", "4f", 0, 0.5, 0.5502], ["O", "4f", 0, 0.5, 0.6481]], "relaxed_in": "r²SCAN", "starting_structure": "a calculated one from the Alexandria database"}, "values": {"magnetic_order": "ferromagnetic", "kind_of_order_is_decided_in_this_method": true, "net_moment_μB_per_formula_unit": 13.0, "magnetisation_T": 0.75, "site_moments_μB": {"Pa1": 0.59, "Pa2": 0.47, "Pu": 4.51, "O1": -0.04}, "spin_polarisation_at_fermi_level_percent": 96, "whole_band_gap_of_the_insulating_spin_eV": 4.21, "with_spin_orbit": {"sizes_of_spin_moments_μB": {"Pa": 0.27, "Pu": 4.31}, "net_spin_moment_μB_per_formula_unit": 11.69}, "without_it_on_the_same_k_points": {"sizes_of_spin_moments_μB": {"Pa": {"from": 0.47, "to": 0.6}, "Pu": 4.51}, "net_spin_moment_μB_per_formula_unit": 13.0}, "list_of_orders": [{"order": "parallel spins", "energy_meV_per_magnetic_atom": 0}, {"order": "spins opposed in none of the Pa2–Pu pairs at 3.82 Å, none of the Pa1–Pa2 pairs at 3.89 Å and half of the Pa1–Pu pairs at 5.47 Å (0.5 μB on only 2/3 of the Pa)", "energy_meV_per_magnetic_atom": 5.2}, {"order": "spins opposed in none of the Pa2–Pu pairs at 3.82 Å, 1/3 of the Pa1–Pa2 pairs at 3.89 Å and half of the Pa1–Pu pairs at 5.47 Å (0.5 μB on only 5/6 of the Pa)", "energy_meV_per_magnetic_atom": 6.0}]}, "ground_state": {"method": "r²SCAN", "program": "dft", "energy_above_hull_meV_per_atom": 29}, "notes_on_the_results": {"notes": ["By their coarse meshes of k-points, the list's energies can be several meV off.", "This is the lowest state found from 20 collinear starts. The list's distances and energies, per Pa or Pu atom, are from rougher runs with fewer k-points, on the structure relaxed from parallel spins. With the two compared states relaxed and with the full k-points, the best other state lies 5.4 meV per Pa or Pu atom higher. The list leaves out further states, from +11.8 up.", "It is a half-metal, with its gap in the minority spin. r²SCAN puts the filled 5f levels of protactinium and plutonium too high and the empty ones too low, which can close a gap, and then makes its magnetic order and spin polarisation unreliable. Such salts are usually insulators, so the real crystal may well have a gap.", "Spin–orbit coupling takes the ground state's density of states at the Fermi level from 0.42 to 0.73 per eV per atom. So large a change may come from a sharp peak, and is then unreliable."]}}